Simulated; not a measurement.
{"formula": "CoNiSi", "space_group": "Pnma", "property": "Bader charges", "method": {"name": "r²SCAN, with Bader's analysis of the density", "program": "our DFT code", "known_error": "In our tests on over 100 crystals, our DFT code's and VASP's mean charges of an element differed by 0.01 e in the median, and by about 0.3 e at most, in perchlorates, where our DFT code's match a calculation with all the electrons."}, "notes": ["A Bader charge is not an oxidation state: in a salt it's usually smaller, and in an alloy it also counts how the atoms share the space.", "Our own script averages the atoms' charges, and gives any maximum of the density on a bond between two like atoms of a non-metal or metalloid to those atoms.", "Electrons between the atoms, as in an electride, count as an atom's unless the density has a maximum there.", "The remaining notes are on the crystal's structure and ground state.", "A crystal with this formula and space group has been made, but this one began from another, predicted structure, and needn't have the same arrangement of atoms.", "r²SCAN puts the magnetic metals Cr, Fe and Co too low in energy beside many of their compounds, so one that has been made can seem unstable, most of all where that element is among its competing phases.", "r²SCAN can give a metal moments that are too large, or that the real one lacks, and can choose the wrong order."], "caution": "The crystal's structure or ground state is in some doubt; see the notes after the results.", "structure": {"cell": {"a": 6.46, "b": 2.621, "c": 7.524}, "sites": [["Co", "4c", 0.1181, 0.25, 0.0959], ["Ni", "4c", 0.0485, 0.25, 0.6457], ["Si", "4c", 0.2597, 0.25, 0.37]], "relaxed_in": "r²SCAN", "starting_structure": "a calculated one from the Alexandria database"}, "values": {"mean_charges_e": {"Co": -0.29, "Ni": -0.12, "Si": 0.41}, "mean_basin_volumes_Å3": {"Co": 10.8, "Ni": 10.7, "Si": 10.4}}, "ground_state": {"method": "r²SCAN", "program": "our DFT code", "energy_above_hull_meV_per_atom": 71, "magnetic_order": "ferromagnetic", "kind_of_order_is_decided_in_this_method": false}, "notes_on_the_results": {"notes": ["The remaining notes are on the crystal's structure and ground state.", "Another structure of this formula, one from the Materials Project in space group Pnma too but with its atoms arranged differently, lies 65 meV per atom below the crystal.", "The magnetic order is undecided, since the lowest states are too close to rank with confidence."]}, "run_times": {"this_property": ["Our DFT code, r²SCAN single point with Bader charges (12 atoms, 700 k-points, spin-polarised): 62 s on 16 vCPUs (AMD EPYC)."]}}